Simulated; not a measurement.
{"formula": "La2RuRh4B4", "space_group": "Fmmm", "property": "electric field gradients and quadrupole couplings", "method": {"name": "r²SCAN", "program": "dft", "known_error": "In our tests on 74 crystals, 83 quadrupole couplings of various elements lay typically 10% from the measured ones, and within 25% four times in five, though small ones can be far off."}, "notes": ["The gradients are for atoms at rest. Vzz is the tensor's principal value of largest size. A coupling is the size of eQVzz/h, for the isotope's tabulated quadrupole moment Q (Stone, IAEA, INDC(NDS)-0833, 2021). A site's number counts its element's sites in the structure's order."], "caution": "Some of these results are doubtful; see the notes after them.", "values": {"sites": {"La": {"Vzz_1e21_V_per_m2": 20.1, "asymmetry": 0.9, "isotope": "139La", "quadrupole_coupling_size_MHz": 100, "highest_NQR_line_MHz": 19.6}, "Ru": {"Vzz_1e21_V_per_m2": 7.81, "asymmetry": 0.97, "isotope": "101Ru", "quadrupole_coupling_size_MHz": 86.8, "highest_NQR_line_MHz": 23.1}, "Rh1": {"Vzz_1e21_V_per_m2": 3.47, "asymmetry": 0.01}, "Rh2": {"Vzz_1e21_V_per_m2": 9.89, "asymmetry": 0.22}, "B": {"Vzz_1e21_V_per_m2": 0.65, "asymmetry": 0.95, "Vzz_axis": "at 79° to its shortest bond (to Rh)", "isotope": "11B", "quadrupole_coupling_size_MHz": 0.635, "highest_NQR_line_MHz": 0.363}}}, "structure": {"cell": {"a": 5.494, "b": 10.084, "c": 11.296}, "sites": [["La", "8i", 0, 0, 0.3577], ["Ru", "4a", 0, 0, 0], ["Rh", "8e", 0.25, 0.25, 0], ["Rh", "8f", 0.25, 0.25, 0.25], ["B", "16m", 0, 0.1608, 0.1286]], "relaxed_in": "r²SCAN", "starting_structure": "a calculated one, made by putting other elements into a structure from the Materials Project or the Crystallography Open Database and relaxing it with the learned potential PET-OMat"}, "ground_state": {"method": "r²SCAN", "program": "dft", "energy_above_hull_meV_per_atom": 0, "magnetic_order": "none"}, "notes_on_the_results": {"notes": ["By Löwdin's projections, B's p orbital along the axis of Vzz holds 0.78 electrons, and the two across it 0.86 each on average. These counts move charge from anions to cations, so they compare only between sites with like neighbours, and to about 0.03 electron. In our tests an imbalance of under 0.2 electron followed the gradient poorly.", "At La, Ru, Rh1 and Rh2, a coarser mesh of k-points may change the gradient by up to a quarter, or by 0.04 × 10²¹ V/m² where it is small.", "Where the asymmetry is near 1, Vzz's sign and axis say little."]}, "run_times": {"this_property": ["r²SCAN single point with electric field gradients (11 atoms, 1,372 k-points): 10 s on 16 vCPUs (AMD EPYC).", "r²SCAN single point with electric field gradients (11 atoms, 640 k-points): 30 s on 4 vCPUs (AMD EPYC).", "r²SCAN single point (11 atoms, 640 k-points): 39 s on 4 vCPUs (AMD EPYC).", "Together these used 7.3 vCPU-minutes."]}}